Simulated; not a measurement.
{"formula": "Y2Ag2Sn3", "space_group": "Cmcm", "property": "relaxed structure and formation energy", "method": {"name": "r²SCAN", "program": "dft", "known_error": "On alloys and other crystals with few anions or none in our tests, it missed measured formation enthalpies by 0.05 eV per atom and volumes by 1.5% on average. Its competing phases and elements may have used any of our builds. Put on one zero, their energies agreed within 0.13 meV per atom in nine of ten, but about one magnetic run in fifty ended in another state."}, "notes": ["The values with spin–orbit coupling rest on a further run, with no atom moved. All the others leave it out.", "The hull is built from a list of measured and predicted phases of these elements, in the same method. Most of those were relaxed by a learned potential and then loosely by DFT, which in a few left the potential's cell as it was.", "In our tests the cohesive energies of 22 transition metals missed by 0.4 eV per atom on average, and a compound carries its elements' errors in proportion.", "The states at the Fermi level are averaged over about 0.1 eV.", "A label such as Y1 counts that element's sites, in the structure's order.", "The formation energy is relative to hcp Y (ferromagnetic in r²SCAN, unlike the real metal; the moments lower that metal by about 40 meV per Y atom), fcc Ag and grey Sn.", "Our list of phases has no other structure of this formula, so none was compared.", "r²SCAN puts grey tin, the reference for Sn, about 0.1 eV per atom too far below white tin, the metal (against the real difference in Mehl et al., arXiv:2010.07168). So a metal's formation energy can be about 0.1 eV too high for each Sn atom, as our fit to measured intermetallics also finds, with a wide scatter. That changes its energy above the hull only where elemental Sn is a competing phase."], "structure": {"cell": {"a": 4.635, "b": 19.84, "c": 7.359}, "sites": [["Y", "4c", 0, 0.0423, 0.25], ["Y", "4c", 0, 0.8445, 0.25], ["Ag", "8f", 0, 0.2971, 0.5438], ["Sn", "4c", 0, 0.208, 0.25], ["Sn", "8f", 0, 0.4312, 0.0525]], "relaxed_in": "r²SCAN", "before_relaxation": {"source": "a guess, made by putting other elements into a known structure and scaling its cell", "space_group": "Cmcm", "cell": {"a": 4.641, "b": 19.783, "c": 7.294}, "sites": [["Y", "4c", 0, 0.0481, 0.25], ["Y", "4c", 0, 0.8419, 0.25], ["Ag", "8f", 0, 0.3048, 0.555], ["Sn", "4c", 0, 0.2186, 0.25], ["Sn", "8f", 0, 0.434, 0.0585]]}}, "values": {"formation_energy_eV_per_atom": -0.506, "energy_above_hull_meV_per_atom": 65, "cohesive_energy_eV_per_atom": 3.9, "band_gap_eV": 0.0, "states_at_fermi_level_per_eV_per_atom": 0.27, "unenhanced_sommerfeld_coefficient_mJ_per_K2_per_mol_of_atoms": 0.63, "density_g_per_cm3": 7.36, "volume_Å3_per_atom": 24.17, "magnetic_order": "none", "formation_energy_with_spin_orbit_eV_per_atom": -0.507, "band_gap_with_spin_orbit_eV": 0.0, "states_at_fermi_level_with_spin_orbit_per_eV_per_atom": 0.27, "dimensions_of_bonding": 3, "is_polar": false, "nearest_neighbours_Å": {"Ag–Sn": 2.75, "Y–Ag": 3.19, "Y–Sn": 3.23}, "neighbours": {"Y1": "9 Sn (4 at 3.26, 1 at 3.29 and 4 at 3.51 Å) and 1 Y at 3.92 Å", "Y2": "6 Ag (2 at 3.19 and 4 at 3.31 Å), 8 Sn (4 at 3.23, 2 at 3.56 and 2 at 3.82 Å) and 1 Y at 3.92 Å", "Ag": "4 Sn (1 at 2.75, 2 at 2.77 and 1 at 2.79 Å), 3 Ag (1 at 3.03 and 2 at 3.05 Å) and 3 Y (1 at 3.19 and 2 at 3.31 Å)", "Sn1": "6 Ag (4 at 2.77 and 2 at 2.79 Å) and 3 Y (1 at 3.29 and 2 at 3.56 Å) [2 more Y at 3.82 Å]", "Sn2": "1 Ag at 2.75 Å, 2 Sn at 2.84 and 2.91 Å and 6 Y (2 at 3.23, 2 at 3.26 and 2 at 3.51 Å)"}, "lowest_mixture_of_other_formulas": [{"formula": "YAgSn", "space_group": "P6_3mc", "share_of_atoms": 0.857, "formation_energy_eV_per_atom": -0.666, "structure_is_from": "the Materials Project"}, {"formula": "Sn", "share_of_atoms": 0.143}], "energy_above_that_mixture_meV_per_atom": 65}, "notes_on_the_results": {"notes": ["DFT reaches this structure both by itself and after a learned potential has taken the relaxation's first steps. No distortion of lower symmetry was looked for, except any that an order of spins or orbitals brings, so the crystal may be unstable against one.", "No lower state came from starting with parallel spins.", "It has no gap, as the valence and conduction bands overlap, by at least 0.67 eV.", "With spin–orbit coupling it has no gap, as the valence and conduction bands overlap by at least 0.64 eV. Without it there is none, as they overlap by at least 0.67 eV. The two overlaps come from different k-points, so a change in them needn't all be the coupling's."]}, "run_times": {"relaxation_and_ground_state": ["The learned potential PET-MAD, first guess at the structure, which DFT may not use (14 atoms): 11 s on 4 vCPUs (AMD EPYC).", "r²SCAN single point, 3 runs (14 atoms): from 17 s (135 k-points, light settings) to 25 s (36 k-points, spin-polarised) on 4 vCPUs (Intel Xeon), summing to 65 s.", "r²SCAN single point, 3 runs (14 atoms): from 9 s to 30 s (both of those: 135 k-points, spin-polarised, light settings) on 16 vCPUs, summing to 54 s.", "r²SCAN relaxation, 2 runs (14 atoms): 8 s (48 k-points, 5 steps) and 13 s (120 k-points, 6 steps) on 16 vCPUs (AMD EPYC).", "r²SCAN single point with band energies, 4 runs (14 atoms, 162 k-points): from 9 s (bands at 22 k-points) to 36 s (bands at 454 k-points) on 16 vCPUs, summing to 94 s.", "r²SCAN single point with density of states (14 atoms, 80 k-points, 640-point k-mesh for the density of states): 13 s on 16 vCPUs (AMD EPYC).", "r²SCAN+SOC single point with density of states (14 atoms, 80 k-points, 640-point k-mesh for the density of states): 1.8 min on 16 vCPUs (Intel Xeon).", "r²SCAN+SOC single point with band energies (14 atoms, 80 k-points, bands at 13 k-points): 22 s on 16 vCPUs (AMD EPYC).", "Together these used 89 vCPU-minutes."]}}